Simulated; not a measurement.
{"formula": "Cr4Al13Ge4", "space_group": "F-43m", "property": "magnetic ground state among collinear orders", "method": {"name": "r²SCAN", "program": "dft", "known_error": "On metals of V to Ni other than oxides and halides in our tests, it told rightly whether a magnet has a net moment or is an antiferromagnet in 82 of 96, made strong magnets' net moments 14% too large on average, and gave moments to 13 of 22 that have no magnetic order. Its competing phases and elements may have used any of our builds. Put on one zero, their energies agreed within 0.13 meV per atom in nine of ten, but about one magnetic run in fifty ended in another state."}, "notes": ["The moments are spins alone, and a site's is that within a sphere whose radius is about 0.4 of its atom's shortest bond.", "Moments that are too large can reverse the polarisation's sign, as they do in iron.", "r²SCAN puts the magnetic metals Cr, Fe and Co too low in energy beside many of their compounds, so one that has been made can seem unstable, most of all where that element is among its competing phases.", "In our tests r²SCAN made most magnetic metals' net moments too large, a few by over half. A weak moment can be several times too large, and even a large one may not be real."], "caution": "Some of these results are doubtful; see the notes after them.", "structure": {"cell": {"a": 10.975}, "sites": [["Cr", "16e", 0.3433, 0.3433, 0.3433], ["Al", "4a", 0, 0, 0], ["Al", "24f", 0.3139, 0, 0], ["Al", "24g", 0.5606, 0.25, 0.25], ["Ge", "16e", 0.1255, 0.1255, 0.1255]], "relaxed_in": "r²SCAN", "starting_structure": "a guess, made by putting other elements into another crystal's structure, and relaxing or resizing it with learned potentials"}, "values": {"magnetic_order": "ferromagnetic", "kind_of_order_is_decided_in_this_method": true, "net_moment_μB_per_formula_unit": 2.45, "magnetisation_T": 0.086, "site_moments_μB": {"Cr": 0.65}, "spin_polarisation_at_fermi_level_percent": -39, "list_of_orders": [{"order": "parallel spins", "energy_meV_per_magnetic_atom": 0}, {"order": "spins opposed in 2/3 of the Cr–Cr pairs at 2.90 Å, 2/3 at 4.86 Å and 2/3 at 6.79 Å (1.2 μB on Cr)", "energy_meV_per_magnetic_atom": 19.8}, {"order": "spins opposed in half of the Cr–Cr pairs at 2.90 Å, 1/4 at 4.86 Å and half at 6.79 Å (0.7 to 1.3 μB on Cr)", "energy_meV_per_magnetic_atom": 24}, {"order": "spins opposed in 2/3 of the Cr–Cr pairs at 2.90 Å, 2/3 at 4.86 Å and 1/3 at 6.79 Å (1.2 μB on Cr)", "energy_meV_per_magnetic_atom": 30}]}, "ground_state": {"method": "r²SCAN", "program": "dft", "energy_above_hull_meV_per_atom": 103}, "notes_on_the_results": {"notes": ["By their coarse meshes of k-points, the list's energies can be several meV off.", "The polarisation is averaged over about 0.1 eV, and is negative since it favours the minority spin.", "This is the lowest state found from 12 collinear starts. The list's distances and energies, per Cr, are from rougher runs with fewer k-points, on the structure relaxed from parallel spins. With the two compared states relaxed and with the full k-points, the best other state lies 10.1 meV per Cr higher. The list leaves out further states, from +37 up.", "It isn't a half-metal: the minority spin has a gap of 0.42 eV, but the Fermi level lies 0.08 eV above it."]}}